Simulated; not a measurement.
{"formula": "Ba3YSe4", "space_group": "Cmmm", "property": "relaxed structure and formation energy", "method": {"name": "r²SCAN+rVV10", "program": "dft"}, "notes": ["A learned potential took the relaxation's first steps, and DFT finished it. No distortion of lower symmetry was looked for, except any that an order of spins or orbitals brings, so the crystal may be unstable against one.", "The hull is built from a list of measured and predicted phases of these elements, in the same method. Most of those were relaxed by a learned potential and then loosely by DFT, which in a few left the potential's cell as it was.", "In our tests the cohesive energies of 22 transition metals missed by 0.4 eV per atom on average, and a compound carries its elements' errors in proportion.", "The states at the Fermi level are averaged over about 0.1 eV.", "A label such as Ba1 counts that element's sites, in the structure's order.", "The formation energy is relative to bcc Ba, hcp Y (ferromagnetic in r²SCAN+rVV10, unlike the real metal; the moments lower that metal by about 40 meV per Y atom) and trigonal Se.", "Our list of phases has no other structure of this formula, so none was compared."], "structure": {"cell": {"a": 9.08, "b": 12.712, "c": 4.453}, "sites": [["Ba", "2a", 0, 0, 0], ["Ba", "4f", 0.25, 0.25, 0.5], ["Y", "2b", 0.5, 0, 0], ["Se", "4h", 0.2783, 0, 0.5], ["Se", "4i", 0, 0.2678, 0]], "relaxed_in": "r²SCAN+rVV10", "before_relaxation": {"source": "a guess, made by putting other elements into a known structure and scaling its cell", "space_group": "Cmmm", "cell": {"a": 9.12, "b": 12.835, "c": 4.519}, "sites": [["Ba", "2a", 0, 0, 0], ["Ba", "4f", 0.25, 0.25, 0.5], ["Y", "2b", 0.5, 0, 0], ["Se", "4h", 0.2691, 0, 0.5], ["Se", "4i", 0, 0.2616, 0]]}}, "values": {"formation_energy_eV_per_atom": -2.259, "energy_above_hull_meV_per_atom": 47, "cohesive_energy_eV_per_atom": 4.99, "band_gap_eV": 0.0, "states_at_fermi_level_per_eV_per_atom": 0.26, "unenhanced_sommerfeld_coefficient_mJ_per_K2_per_mol_of_atoms": 0.62, "density_g_per_cm3": 5.28, "volume_Å3_per_atom": 32.12, "magnetic_order": "none", "dimensions_of_bonding": 3, "is_polar": false, "nearest_neighbours_Å": {"Y–Se": 2.95, "Ba–Se": 3.19}, "neighbours": {"Ba1": "6 Se (4 at 3.37 and 2 at 3.40 Å) [BaSe₆ octahedron, angles 83 to 97°]", "Ba2": "6 Se at 3.19 Å [BaSe₆ octahedron, angles 83 to 97°]", "Y": "6 Se (2 at 2.95 and 4 at 3.00 Å) [YSe₆ octahedron, angles 84 to 96°]", "Se1": "2 Y at 3.00 Å and 4 Ba (2 at 3.19 and 2 at 3.37 Å)", "Se2": "1 Y at 2.95 Å and 5 Ba (4 at 3.19 and 1 at 3.40 Å)"}, "lowest_mixture_of_other_formulas": [{"formula": "BaSe", "space_group": "Fm-3m", "share_of_atoms": 0.75, "formation_energy_eV_per_atom": -2.395, "structure_is_from": "the Materials Project"}, {"formula": "YSe", "space_group": "Fm-3m", "share_of_atoms": 0.25, "formation_energy_eV_per_atom": -2.041, "structure_is_from": "the Materials Project"}], "energy_above_that_mixture_meV_per_atom": 47}, "notes_on_the_results": {"notes": ["Through its 6 Se, Ba1 shares edges with 10 Ba and 2 Y, and corners with 6 Y. Through its 6 Se, Ba2 shares edges with 8 Ba and 4 Y, and corners with 6 Ba (Ba–Se–Ba 171 to 172°). Through its 6 Se, Y shares edges with 10 Ba and 2 Y, and corners with 6 Ba.", "No lower state came from starting with parallel or opposed spins. The first, coarse run had moments, which died in the relaxation."], "on_the_method": {"known_error": "On compounds with a large volume per atom in our tests, it missed measured formation enthalpies by 0.06 eV per atom and volumes by 1.7% on average. Its competing phases and elements may have used any of our builds. Put on one zero, their energies agreed within 0.13 meV per atom in nine of ten, but about one magnetic run in fifty ended in another state."}}, "run_times": {"relaxation_and_ground_state": ["The learned potential PET-MAD, first guess at the structure, which DFT may not use (8 atoms): 11 s on 4 vCPUs (AMD EPYC).", "r²SCAN+rVV10 single point, 7 runs (8 atoms): from 8 s (120 k-points, light settings) to 18 s (336 k-points) on 4 vCPUs (AMD EPYC), summing to 83 s.", "r²SCAN+rVV10 single point, 4 runs (16 atoms, spin-polarised, light settings): from 11 s (4×4×4 k-mesh) to 14 s (64 k-points) on 16 vCPUs (AMD EPYC), summing to 48 s.", "r²SCAN+rVV10 relaxation, 2 runs (8 atoms, 144 k-points, spin-polarised, 4 steps): 10 to 13 s each on 16 vCPUs (AMD EPYC).", "r²SCAN+rVV10 single point with band energies (8 atoms, 180 k-points, bands at 166 k-points): 15 s on 16 vCPUs (AMD EPYC).", "Together these used 29 vCPU-minutes."]}}